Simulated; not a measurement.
{"formula": "La8NiAu2", "space_group": "C2/m", "property": "Bader charges", "method": {"name": "r²SCAN, with Bader's analysis of the density", "program": "our DFT code", "known_error": "In our tests on over 100 crystals, our DFT code's and VASP's mean charges of an element differed by 0.01 e in the median, and by about 0.3 e at most, in perchlorates, where our DFT code's match a calculation with all the electrons."}, "notes": ["Sites are numbered by element in the order of the structure's list, and are given only where an element's atoms differ by 0.05 e or more.", "A Bader charge is not an oxidation state: in a salt it's usually smaller, and in an alloy it also counts how the atoms share the space.", "Our own script averages the atoms' charges, and gives any maximum of the density on a bond between two like atoms of a non-metal or metalloid to those atoms.", "Electrons between the atoms, as in an electride, count as an atom's unless the density has a maximum there.", "The values leave out spin–orbit coupling."], "values": {"mean_charges_e": {"La": 0.74, "Ni": -1.81, "Au": -2.06}, "charges_of_unlike_sites_e": {"La1": 0.57, "La2": 1.04, "La3": 0.64, "La4": 0.72}, "mean_basin_volumes_Å3": {"La": 28.8, "Ni": 29.4, "Au": 35.3}}, "structure": {"cell": {"a": 19.203, "b": 5.19, "c": 7.025, "beta": 109.38}, "sites": [["La", "4i", 0.0877, 0, 0.4571], ["La", "4i", 0.1676, 0, 0.0076], ["La", "4i", 0.297, 0, 0.6609], ["La", "4i", 0.4791, 0, 0.1972], ["Ni", "2a", 0, 0, 0], ["Au", "4i", 0.3298, 0, 0.2612]], "relaxed_in": "r²SCAN", "starting_structure": "a calculated one from the Alexandria database"}, "ground_state": {"method": "r²SCAN", "program": "our DFT code", "energy_above_hull_meV_per_atom": 34, "magnetic_order": "none"}, "run_times": {"this_property": ["Our DFT code, r²SCAN single point with Bader charges (11 atoms, 315 k-points): 32 s on 16 vCPUs (AMD EPYC)."]}}